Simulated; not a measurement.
{"formula": "Sc6In5Ga", "space_group": "Cmmm", "property": "altermagnetism and spin splitting", "method": {"name": "r²SCAN", "program": "dft", "known_error": "Its classing of a given order agreed with a second analysis for all 137 antiferromagnets in our tests, so it is as sure as the calculated order and structure."}, "notes": ["The remaining notes are on the crystal's structure and ground state.", "r²SCAN can give a metal moments that are too large, or that the real one lacks, and can choose the wrong order."], "structure": {"cell": {"a": 4.488, "b": 13.485, "c": 8.601}, "sites": [["Sc", "4k", 0, 0, 0.2589], ["Sc", "8n", 0, 0.3356, 0.2544], ["In", "2b", 0.5, 0, 0], ["In", "4i", 0, 0.1665, 0], ["In", "4j", 0, 0.1663, 0.5], ["Ga", "2c", 0.5, 0, 0.5]], "relaxed_in": "r²SCAN", "starting_structure": "a calculated one from the Alexandria database"}, "values": {"is_altermagnet": false, "largest_spin_moment_within_a_sphere_μB": 0.38}, "ground_state": {"method": "r²SCAN", "program": "dft", "energy_above_hull_meV_per_atom": 22, "magnetic_order": "antiferromagnetic"}, "notes_on_the_results": {"notes": ["In the calculated order, spins are parallel out to 3.22 Å, and opposed in all of the Sc1–Sc1 pairs at 4.15 Å and in all of the Sc2–Sc2 pairs at 4.23 Å. An element's sites are numbered as they come in the structure. The real crystal's pattern can be another.", "It isn't an altermagnet, since an inversion takes one spin's atoms to the other's, which makes the two spins' bands the same at every k-point. None of the orders that were searched is one."]}}